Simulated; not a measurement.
{"material": "amorphous Si₆₄B₂₆La₁₀ oxide", "family": "silicate glasses and oxynitrides", "design": {"base": "Si", "second": "La", "second_percent": 10, "third": "B", "third_percent": 26, "fourth": null, "fourth_percent": 0, "nitrogen": 0}, "nominal_atomic_percent": {"B": 9.22, "La": 3.55, "O": 64.54, "Si": 22.7}, "method": "One cell of this glass, which learned potentials quenched from the melt and DFT then relaxed. One cell's values scatter about the glass's. Springs kept the hot anions from pairing. So fast a quench leaves more disorder than a real glass has, and the composition may really crystallise or unmix. VASP then calculated the cells in r²SCAN+rVV10 at one k-point, without spin. A cell counts as relaxed if no force is over 0.15 eV/Å. A learned potential proposes how the ions follow a strain or a field, and directions in which it slides are pinned. That can leave one cell's modulus a fifth too high. The moduli are Voigt's averages, an upper bound. Neighbours are counted within 1.32 times the cation's usual distance to its three nearest anions, and their means are over the cations. The mean bond length averages each kind of bond's median. The formation energy is from the elements' crystals and molecules, whose runs had their own cutoff and k-meshes, with no correction. The electrons' responses are plain r²SCAN's. The spectrum is of independent electrons on a finer mesh, with the empty bands raised by HSE06's shift. Tauc's line is fitted where α is 30,000 to 200,000 per cm, and no gap is given where it ends well below the cells' lowest transitions. The index is at 633 nm, from ε∞ in a finite field, with that spectrum's dispersion.", "check_against_measurements": {"summary": "Against measurements on dense films and bulk glasses of oxides and oxynitrides, this method's mean error, and its root-mean-square error in a change, were: density 1% low and 5% (45 cases); Young's modulus 18% low and 21% (29 cases); index 1% high and 3% (34 cases); dielectric constant κ 3% low and 37% (76 cases); Tauc gap 13% low and 23% (31 cases, and 1 with no value). Over amorphous materials of all sorts, they were 1% high and 2% for 50 bond lengths, and 1% high and 13% for 53 coordination numbers. No formation energy or thermal conductivity was compared.", "properties": {"density": {"bar": "met", "least_change_taken_as_resolved": "12%"}, "Young's modulus": {"bar": "missed, with an error in a change of 21% (23% among films), against a bar of 11% and 64% for predicting no change", "least_change_taken_as_resolved": "26%"}, "refractive index": {"bar": "missed, with an error in a change of 4.1% among films, against a bar of 3.5% and 19% for predicting no change", "least_change_taken_as_resolved": "7%"}, "dielectric constant κ": {"bar": "missed, with an error in a change of 37% (45% among films), against a bar of 15% and 90% for predicting no change", "least_change_taken_as_resolved": "45%"}, "Tauc gap": {"bar": "missed, with an error in a change of 23%, against a bar of 9% and 39% for predicting no change", "least_change_taken_as_resolved": "26%"}, "mean bond length": {"bar": "missed, with an error in a change of 2.7% among films, against a bar of 2% and 22% for predicting no change", "least_change_taken_as_resolved": "4%"}, "mean coordination number": {"bar": "missed, with an error in a change of 13% (15% among films), against a bar of 10% and 69% for predicting no change", "least_change_taken_as_resolved": "17%"}}}, "atoms_in_the_cell": {"B": 8, "La": 4, "O": 62, "Si": 22}, "density_g_per_cm3": 2.752, "youngs_modulus_gpa": 51.023, "mean_coordination": 4.0, "mean_bond_length_angstrom": 1.722, "formation_energy_ev_per_atom": -2.962, "bulk_modulus_gpa": 32.169, "shear_modulus_gpa": 20.646, "failures": [], "structure_from_the_learned_potential": {"cubic_cell_side_angstrom": 11.087, "positions_angstrom": {"B": [[1.354, 2.839, 7.807], [0.604, 7.65, 3.172], [10.385, 0.058, 3.361], [1.916, 9.692, 7.071], [2.489, 10.94, 9.05], [8.928, 10.01, 1.812], [5.806, 4.367, 9.274], [6.642, 8.906, 7.363]], "La": [[4.427, 3.048, 0.918], [9.154, 4.367, 9.134], [4.101, 6.991, 7.707], [7.88, 1.36, 10.299]], "O": [[1.804, 8.521, 7.834], [2.086, 10.865, 7.716], [9.554, 0.343, 6.943], [0.816, 6.776, 2.155], [6.051, 1.354, 1.023], [6.551, 7.637, 6.842], [2.356, 6.677, 0.106], [6.611, 7.337, 0.302], [3.698, 10.415, 9.403], [7.809, 9.548, 7.579], [0.93, 3.445, 6.661], [5.413, 9.466, 7.691], [5.98, 9.738, 1.72], [8.382, 5.967, 7.868], [3.289, 6.329, 2.823], [0.367, 11.022, 4.176], [2.433, 5.79, 8.694], [6.679, 0.474, 3.506], [5.526, 4.929, 1.243], [8.329, 2.368, 8.08], [2.123, 4.491, 1.383], [3.57, 6.72, 5.538], [2.361, 2.099, 4.962], [0.913, 2.419, 0.275], [10.656, 4.393, 1.704], [1.722, 0.469, 9.966], [9.576, 9.133, 5.648], [2.051, 4.766, 4.593], [8.156, 5.425, 1.401], [8.171, 0.008, 1.407], [4.845, 1.091, 7.897], [6.582, 5.186, 6.0], [10.376, 9.23, 8.141], [6.412, 2.872, 4.678], [0.266, 7.102, 9.383], [1.446, 8.713, 3.302], [3.826, 2.032, 2.757], [6.522, 7.143, 2.648], [8.597, 6.713, 5.383], [0.081, 3.163, 4.176], [4.74, 3.473, 6.673], [5.465, 5.535, 8.737], [2.653, 2.527, 8.056], [10.915, 7.12, 6.679], [10.127, 10.167, 2.436], [6.979, 3.976, 9.808], [6.354, 10.896, 9.68], [8.734, 3.486, 3.085], [8.961, 3.207, 0.283], [9.573, 1.127, 3.492], [2.89, 10.857, 3.702], [10.131, 0.791, 10.222], [1.812, 9.558, 5.747], [4.683, 0.952, 5.093], [0.539, 4.848, 10.415], [7.185, 0.86, 6.082], [8.418, 8.767, 1.684], [0.4, 2.516, 8.755], [10.678, 7.371, 4.023], [4.639, 4.655, 4.285], [4.773, 3.306, 9.331], [9.092, 2.639, 5.611]], "Si": [[6.643, 6.04, 1.383], [0.263, 7.94, 8.011], [2.209, 6.144, 1.647], [3.437, 1.257, 4.08], [6.238, 1.269, 4.834], [7.555, 6.331, 6.567], [9.955, 7.562, 5.425], [6.829, 8.36, 1.581], [9.053, 4.099, 1.612], [1.484, 6.113, 9.903], [3.385, 5.689, 4.347], [0.726, 3.958, 0.699], [1.39, 3.382, 5.089], [5.139, 10.786, 8.703], [9.653, 2.627, 4.1], [0.442, 1.48, 10.071], [6.593, 0.162, 1.927], [4.261, 2.599, 7.944], [5.609, 4.055, 5.416], [1.634, 10.024, 4.213], [9.318, 9.856, 7.079], [8.521, 1.587, 6.703]]}}, "structure_relaxed_by_dft": {"cubic_cell_side_angstrom": 11.077, "positions_angstrom": {"B": [[1.369, 2.855, 7.812], [0.632, 7.651, 3.14], [10.344, 0.054, 3.365], [1.924, 9.716, 7.081], [2.506, 10.959, 9.077], [8.844, 9.943, 1.885], [5.835, 4.363, 9.263], [6.66, 8.892, 7.324]], "La": [[4.332, 2.985, 0.879], [9.183, 4.363, 9.094], [4.109, 6.962, 7.679], [7.892, 1.359, 10.328]], "O": [[1.846, 8.515, 7.815], [2.059, 10.873, 7.762], [9.582, 0.327, 6.875], [0.856, 6.845, 2.065], [6.011, 1.344, 1.021], [6.558, 7.619, 6.806], [2.415, 6.632, 0.056], [6.54, 7.336, 0.319], [3.719, 10.41, 9.401], [7.84, 9.516, 7.526], [0.932, 3.469, 6.671], [5.437, 9.461, 7.664], [5.882, 9.718, 1.741], [8.414, 5.991, 7.86], [3.292, 6.342, 2.813], [0.357, 11.035, 4.158], [2.428, 5.723, 8.636], [6.652, 0.451, 3.507], [5.394, 4.906, 1.141], [8.362, 2.326, 8.09], [2.091, 4.497, 1.408], [3.566, 6.754, 5.517], [2.353, 2.107, 4.991], [0.862, 2.445, 0.328], [10.604, 4.5, 1.711], [1.781, 0.539, 10.01], [9.618, 9.093, 5.599], [2.071, 4.767, 4.586], [8.027, 5.394, 1.416], [8.111, 11.024, 1.406], [4.852, 1.083, 7.883], [6.621, 5.149, 6.011], [10.404, 9.209, 8.095], [6.408, 2.859, 4.659], [0.305, 7.092, 9.357], [1.445, 8.729, 3.319], [3.832, 2.083, 2.802], [6.344, 7.077, 2.655], [8.622, 6.675, 5.36], [0.083, 3.175, 4.169], [4.751, 3.464, 6.657], [5.477, 5.526, 8.722], [2.671, 2.541, 8.052], [10.954, 7.089, 6.653], [10.05, 10.113, 2.49], [7.018, 3.97, 9.777], [6.377, 10.879, 9.668], [8.718, 3.499, 3.084], [8.987, 3.23, 0.287], [9.547, 1.141, 3.471], [2.882, 10.879, 3.687], [10.141, 0.777, 10.223], [1.812, 9.617, 5.756], [4.675, 0.945, 5.113], [0.544, 4.844, 10.404], [7.186, 0.857, 6.083], [8.297, 8.707, 1.832], [0.424, 2.534, 8.777], [10.727, 7.287, 3.998], [4.664, 4.69, 4.292], [4.807, 3.29, 9.321], [9.085, 2.64, 5.607]], "Si": [[6.514, 6.006, 1.363], [0.308, 7.923, 7.98], [2.238, 6.154, 1.616], [3.431, 1.275, 4.106], [6.229, 1.258, 4.837], [7.576, 6.321, 6.552], [9.991, 7.515, 5.388], [6.711, 8.321, 1.636], [9.01, 4.133, 1.617], [1.508, 6.08, 9.863], [3.396, 5.705, 4.335], [0.679, 3.992, 0.73], [1.389, 3.399, 5.093], [5.159, 10.768, 8.688], [9.643, 2.637, 4.092], [0.453, 1.496, 10.096], [6.536, 0.139, 1.929], [4.275, 2.594, 7.932], [5.624, 4.051, 5.405], [1.629, 10.046, 4.214], [9.349, 9.826, 7.024], [8.536, 1.569, 6.695]]}}, "run_times": ["melt and quench on the learned potential PET-MAD-S 1.6 (with VASP's single points, to correct its pressure), 6 runs (96 to 104 atoms): 2,774 to 7,612 s each on 4 vCPUs (AMD EPYC, Intel Xeon).", "r²SCAN+rVV10 relaxation in VASP, 6 runs (96 to 104 atoms): 326 to 868 s each on 16 vCPUs (AMD EPYC, Intel Xeon).", "r²SCAN response to a field in VASP, 4 runs (99 to 104 atoms): 1,228 to 2,639 s each on 16 vCPUs (AMD EPYC, Intel Xeon).", "r²SCAN+rVV10 force constants in VASP, 4 runs (99 to 104 atoms): 449 to 917 s each on 16 vCPUs (AMD EPYC, Intel Xeon).", "r²SCAN+rVV10 elastic constants in VASP, 6 runs (96 to 104 atoms): 821 to 1,346 s each on 16 vCPUs (AMD EPYC, Intel Xeon).", "HSE06 levels in VASP, 4 runs (99 to 104 atoms): 181 to 268 s each on 16 vCPUs (AMD EPYC, Intel Xeon).", "r²SCAN optical spectrum in VASP, 4 runs (99 to 104 atoms): 671 to 1,285 s each on 16 vCPUs (AMD EPYC)."]}